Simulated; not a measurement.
{"formula": "LiNbO3", "space_group": "R3c", "property": "a dopant's or impurity's charge states, levels and formation energy", "of": {"defect": "interstitial Na"}, "series": ["Guests between the atoms in LiNbO3 (R3c)", "Na between the atoms in different crystals"], "results": {"r²SCAN": {"method": {"name": "r²SCAN supercell at one k-point, searched from several starting structures in PBEsol, corrected for its size, and set against HSE06's band edges, with the energies of the states that are stable or nearly so from a larger supercell of 190 atoms", "program": "VASP 6.6.1 for the supercells and the alignment of the band edges, and our DFT code for the host's permittivities, gap in HSE06 and competing phases, with our own scripts for the search, the relaxations and the size correction", "known_error": "As it's run here, against 10 measured levels of interstitials (all in Si or Ge), this method was 0.08 eV off on average, or 7% of the gap (18% at worst), where guessing mid-gap is 27% off. Any that it didn't find in the gap (2) count as at its edge. That passed our mark. The tests of the method as it's run here weren't blind: the calculation, and our rules for which values count, were refined after results on those cases had been seen, though nothing was fitted to them. Formation energies were checked only for 8 interstitial 3d metals in Si, and were 0.43 eV (16%) from measured ones on average, and mostly too low.", "formation_energies": "They are VASP's, all lowered by 0.07 eV, which is our DFT code's difference from it on single points at a charge of +1, each with its own elements. That is because VASP's PAW files here are lighter."}, "values": {"host_band_gap_in_HSE06_eV": 5.03, "stable_charges": [1], "further_charges_may_be_stable": true, "transition_levels": [], "formation_energy_with_fermi_level_at_valence_band_top_eV": {"+1": -2.76}, "formation_energy_with_fermi_level_in_mid_gap_eV": -0.24, "growth_for_these_energies": {"favours_the_defect": "most", "chemical_potentials_from_elements_at_0_K_eV": {"Na": -1.46}, "in_equilibrium_with": ["solid LiNbO₂ from the Materials Project", "solid Li₃NbO₄ from the Materials Project", "solid NaNbO₃ from the Materials Project"]}}, "bader_charges": {"method": "Bader's partition of r²SCAN's density in our DFT code, on VASP's structures and spins, in units of e. They are usually much smaller than formal charges.", "by_the_cell's_charge": {"+1": {"guest": 0.87, "nearest_neighbours": [{"element": "O", "count": 6, "mean_charge": -1.26, "in_the_perfect_crystal": -1.26}]}}}, "second_code": {"method": "Our DFT code repeated the stable states in r²SCAN as single points on VASP's structures and spins, with its own PAW files and its own energies of the elements. It then searched each for a lower electronic state, with the spin free and the atoms held. The structures, the band edges, any change in a larger supercell and any hydrogen-like estimate are taken from the first calculation, so those aren't checked. For a localised carrier only the closed shell at its structure was repeated, since its energy is taken from that.", "formation_energy_from_the_elements_in_mid_gap": {"VASP_eV": -1.64, "dft_eV": -1.71, "difference_as_percent": -4.3}, "search_by_charge": {"+1": "It found no state more than 0.05 eV lower."}}}, "HSE06": {"method": {"name": "HSE06 supercell at one k-point, with the atoms relaxed from where r²SCAN left them after a search in PBEsol, and corrected for its size, with r²SCAN's changes of energy in a larger supercell of 190 atoms", "program": "Our DFT code, after the semilocal runs in VASP 6.6.1, with our own scripts for the search, the relaxations and the size correction", "known_error": "As it's run here, against 9 measured levels of interstitials (all in Si or Ge), this method was 0.13 eV off on average, or 12% of the gap (28% at worst), where guessing mid-gap is 26% off. Any that it didn't find in the gap (2) count as at its edge. That missed our pass mark, since it lacked over a fifth of the levels. It gave no value for 1 more. The tests of the method as it's run here weren't blind: the calculation, and our rules for which values count, were refined after results on those cases had been seen, though nothing was fitted to them."}, "values": {"host_band_gap_eV": 5.13, "stable_charges": null, "transition_levels": [{"charges": "+1/0", "above_valence_band_eV": null, "below_conduction_band_eV": null}]}}, "DD-RSH-CAM": {"method": {"name": "DD-RSH-CAM supercell at one k-point, with the atoms relaxed from where r²SCAN left them after a search in PBEsol, and corrected for its size, with r²SCAN's changes of energy in a larger supercell of 190 atoms", "program": "Our DFT code, after the semilocal runs in VASP 6.6.1, with our own scripts for the search, the relaxations and the size correction", "known_error": "As it's run here, against 9 measured levels of interstitials (all in Si or Ge), this method was 0.23 eV off on average, or 20% of the gap (54% at worst), and mostly too high, where guessing mid-gap is 26% off. Any that it didn't find in the gap (2) count as at its edge. That missed our pass mark, since it lacked over a fifth of the levels. It gave no value for 1 more. The tests of the method as it's run here weren't blind: the calculation, and our rules for which values count, were refined after results on those cases had been seen, though nothing was fitted to them."}, "values": {"host_band_gap_eV": 6.19, "stable_charges": null, "transition_levels": [{"charges": "+1/0", "above_valence_band_eV": null, "below_conduction_band_eV": null}]}}}, "agreement": "This defect has settled charges or levels only in r²SCAN, so no other functional confirms them.", "formation_energy_from_the_elements_in_mid_gap": {"about": "The guest comes from its element at 0 K, and any atom that it replaces returns to its own, so no compound limits their chemical potentials. The Fermi level is in the middle of HSE06's gap, and each method has its own lowest charge there. The elements have r²SCAN's structures and magnetic orders in each method, but for weak moments and moves worth under 0.05 eV, and any change that r²SCAN found in a larger supercell is added in each. Unless it's noted otherwise, the r²SCAN and rev-vdW-DF2 values are VASP's, shifted by our DFT code's difference from it on single points in r²SCAN. The HSE06 value comes from the same code and supercells as its levels, with no dispersion forces. The rev-vdW-DF2 value comes from single points in VASP on r²SCAN's structures and spins, at each charge within 0.5 eV of the lowest in r²SCAN. HSE06's and rev-vdW-DF2's formation energies haven't been checked against measurements.", "r²SCAN": {"program": "VASP, shifted towards our DFT code", "charge": 1, "energy_eV": -1.71}, "HSE06": {"program": "our DFT code", "charge": 1, "energy_eV": -1.54, "by_charge_with_fermi_level_at_valence_band_top_eV": {"+1": -4.1}}, "rev-vdW-DF2": {"program": "VASP, shifted towards our DFT code", "charge": 1, "energy_eV": -1.45}, "agreement": {"on_the_sign": "they agree", "spread_eV": 0.26, "spread_as_percent_of_the_mean_size": 17}}, "explaining_quantities": {"about": "These are for the first supercell, and the charges that came out stable, except those whose energy is only an estimate. Each functional relaxes from the last one's structure, and stops once it's predicted to gain under 8 meV more (16 in r²SCAN, after its first step), so distances may be a few hundredths of an Å off its own minimum, or still the last one's. One k-point can split bonds that should be equal, by as much as 6% for a soft centre in a narrow gap, and so a splitting of that size doesn't show a real distortion. A guest's move off its site may be false too. Orbitals are Kohn–Sham ones at the supercell's one k-point, which misses the band edges, and count from that functional's own valence-band top with no correction for the cell's charge, so they aren't transition levels. The nearest atoms needn't all be bonded.", "host_band_edges_on_r²SCAN's_structure_with_the_mean_potentials_aligned": {"r²SCAN": {"valence_band_top_eV": 0.0, "conduction_band_bottom_eV": 3.94}, "HSE06": {"valence_band_top_eV": -0.71, "conduction_band_bottom_eV": 4.32}}, "host_static_permittivity_in_r²SCAN_principal_values": [24.3, 39.6, 39.6], "r²SCAN": {"moments_and_shares": "within VASP's atomic spheres", "by_charge": {"+1": {"nearest_atoms_Å": {"O": [2.13, 2.15, 2.16, 2.36, 2.37, 2.4]}, "largest_move_of_a_host_atom_Å": 3.05, "the_cell's_moment_μB": 0, "highest_filled_orbital": {"eV": 0.0, "percent_on_the_guest": 0}, "lowest_empty_orbital": {"eV": 3.81, "percent_on_the_guest": 0}}, "0": {"is_settled": false, "nearest_atoms_Å": {"O": [2.14, 2.16, 2.16, 2.34, 2.36, 2.39]}, "largest_move_of_a_host_atom_Å": 3.05, "percent_of_the_trapped_carrier_on_the_guest": 0}}}, "HSE06": {"moments_and_shares": "Hirshfeld's and Voronoi's, in our DFT code", "by_charge": {"+1": {"is_settled": false, "nearest_atoms_Å": {"O": [2.16, 2.18, 2.18, 2.38, 2.39, 2.41]}, "largest_move_of_a_host_atom_Å": 3.05, "the_cell's_moment_μB": 0, "highest_filled_orbital": {"eV": 0.0, "percent_on_the_guest": 1}, "lowest_empty_orbital": {"eV": 5.12, "percent_on_the_guest": 0}}, "0": {"is_settled": false, "nearest_atoms_Å": {"O": [2.16, 2.17, 2.17, 2.39, 2.39, 2.41]}, "largest_move_of_a_host_atom_Å": 2.98, "the_cell's_moment_μB": 1, "moment_on_the_guest_μB": 0.0, "highest_filled_orbital": {"eV": 4.22, "percent_on_the_guest": 0}, "lowest_empty_orbital": {"eV": 5.0, "percent_on_the_guest": 0}}}}, "DD-RSH-CAM": {"moments_and_shares": "Hirshfeld's and Voronoi's, in our DFT code", "by_charge": {"+1": {"is_settled": false, "nearest_atoms_Å": {"O": [2.17, 2.18, 2.19, 2.38, 2.39, 2.41]}, "largest_move_of_a_host_atom_Å": 3.06, "the_cell's_moment_μB": 0, "highest_filled_orbital": {"eV": 0.01, "percent_on_the_guest": 1}, "lowest_empty_orbital": {"eV": 6.19, "percent_on_the_guest": 0}}, "0": {"is_settled": false, "nearest_atoms_Å": {"O": [2.16, 2.17, 2.17, 2.42, 2.44, 2.44]}, "largest_move_of_a_host_atom_Å": 2.98, "the_cell's_moment_μB": 1, "moment_on_the_guest_μB": 0.0, "highest_filled_orbital": {"eV": 4.14, "percent_on_the_guest": 0}, "lowest_empty_orbital": {"eV": 6.21, "percent_on_the_guest": 0}}}}}, "structure": {"host": {"relaxed_in": "r²SCAN", "relaxed_by": "our DFT code", "cell": {"a": 5.138, "c": 13.884}, "sites": [["Li", "6a", 0, 0, 0], ["Nb", "6a", 0, 0, 0.2181], ["O", "18b", 0.0448, 0.3435, 0.2812]], "starting_structure": "a measured one from the Crystallography Open Database"}, "defect_in_r²SCAN": {"supercell_vectors_Å": [[-5.138, -8.899, 0.0], [-10.275, 0.0, 0.0], [-5.138, -2.966, -9.256]], "the_16_nearest_atoms_from_the_guest_by_charge_Å": {"+1": [["O", 1.13, 1.7, -0.62], ["O", 0.98, -1.81, -0.6], ["O", -2.07, 0.0, -0.6], ["O", 1.6, 0.14, 1.74], ["O", -0.93, 1.29, 1.75], ["O", -0.77, -1.48, 1.73], ["Li", -2.55, -1.52, 0.83], ["Nb", -2.59, 1.49, 0.86], ["Nb", 0.03, -3.01, 0.85], ["Nb", 2.62, 1.5, 0.88], ["Nb", 0.01, -0.01, 3.16], ["O", -1.63, 2.72, -0.56], ["O", -1.58, -2.76, -0.55], ["O", -0.66, 1.5, -2.85], ["O", 1.69, -0.19, -2.85], ["O", 3.28, 0.04, -0.55]], "0, not settled": [["O", 1.16, 1.67, -0.66], ["O", -2.06, -0.02, -0.64], ["O", 1.0, -1.81, -0.63], ["O", -0.9, 1.24, 1.78], ["O", 1.63, 0.12, 1.7], ["O", -0.74, -1.51, 1.7], ["Li", -2.54, -1.52, 0.79], ["Nb", 0.01, 0.02, 3.1], ["Nb", -2.61, 1.49, 0.78], ["Nb", 0.05, -3.03, 0.82], ["Nb", 2.64, 1.49, 0.83], ["O", -1.57, 2.71, -0.59], ["O", -1.57, -2.78, -0.59], ["O", -0.64, 1.48, -2.89], ["Nb", 0.07, 2.98, -1.51], ["O", 3.31, 0.02, -0.59]]}}}, "notes": {"on all the methods": ["Charges from +1 to −1 were calculated, in a supercell of 80 atoms whose images lie 10.3 Å apart. There, at one mean-value k-point, away from Γ, VASP relaxed 37 defect structures with PBEsol, and then, with r²SCAN, the best at each charge that the defect held. A relaxation stops, often at its first step in the second functional, once it is predicted to gain under 4 meV more in the first or 8 meV in the second (16 after its first step), and that gain is counted. One that runs out of steps may have up to 50 meV left. The size correction (after Kumagai and Oba) uses a static permittivity of 24 to 40 by axis. Of the structures in PBEsol, 24 began from random places, at charges of +1 and 0, and four of these came to no usable end. Where PBEsol left other forms near the best there, the lowest few were relaxed in r²SCAN too. That stage, with its finds carried to nearby charges, lowered the first supercell's own state by 0.65 eV at +1 and 0.60 eV at 0.", "Only its likeliest places and some random ones were calculated, so a lower one may have been missed.", "A guest that takes a host atom's site, and leaves that atom between the others, can count as this defect too, but the search often misses such forms. The values aren't compared with those of the two as separate defects, which may cost less.", "At a charge of +1 and 0 it has in effect taken one Li's site in the first supercell, so the atom without a site is the host's.", "Only the nearest neighbours are listed, so longer bonds may be left out.", "Every value leaves out spin–orbit coupling, which in r²SCAN narrows the host's gap by 0.04 eV (1%).", "The host was relaxed with its symmetry kept. On a coarser k-mesh that both codes took, VASP's gap with the supercell's PAW files differs from our DFT code's in HSE06 by −0.108 eV (−2.2%), and in DD-RSH-CAM by −0.125 eV (−2.1%). The conduction-band bottom is set by our DFT code's gap, so depths below it from VASP's cells would change by as much against VASP's own.", "DD-RSH-CAM's share of exact exchange comes from the electronic permittivity in r²SCAN, and wasn't made self-consistent. Fitted to the screening in the random-phase approximation on r²SCAN's bands, its inverse range is 1.40 Å⁻¹.", "The search can still miss a lower structure. In 91 settled defects of a random sample, twelve further random starting structures at each charge that they held lowered the least energy at some Fermi level by over 0.1 eV in 11, in r²SCAN's first supercell. The median of those falls was 0.4 eV (17% of the gap), and the largest 1.9 eV. Counting unstable charges too, 27 of 424 states fell by over 0.1 eV. This record's values include no such further random structures.", "To scale any error here, 0.1 eV is 2% of this crystal's gap in HSE06. The tests and other runs of ours that the methods' notes cite mostly used earlier builds of the programs."], "on r²SCAN": ["Aligned by the mean electrostatic potential, HSE06's valence-band top lies 0.71 eV below r²SCAN's, and its conduction-band bottom 0.38 eV above r²SCAN's, whose gap is 3.94 eV with the supercell's settings. Unless it is said below, a deep level stays put while those edges move, so its depth changes by that edge's shift.", "With r²SCAN, VASP also relaxed the states that are stable or nearly so in a larger supercell, of 190 atoms whose images lie 13.7 Å apart, and corrected them likewise. That changed their energies by 0.00 eV at +1, +0.02 eV at 0 and −0.05 eV at 0 with the electron trapped. The results include those changes, while the structures and the relaxation that follows a capture are the first cell's. Any other charge takes the change of the nearest one that was repeated without a trapped carrier. Counting from the valence-band top, the first cell alone gave (+1/0) at 4.60 eV. Not all of that is settled.", "It isn't known whether the defect can turn negative.", "At a charge of +1, it has 6 O at 2.13 to 2.40 Å, and one Li atom has moved 3.1 Å away from it. At a charge of 0 the defect has the localised electron. 54% of its orbital is on one Nb, with 7% on another Nb nearby. The first Nb's 6 bonds to O, of 1.89 to 2.15 Å, change by between −0.02 and +0.10 Å.", "From its element at 0 K, whatever else that would form, it costs 1.46 eV less.", "The following capture's numbers are only for information, and aren't settled, since the energy of one of its two charges isn't. At a charge of 0 the defect can capture a hole from the valence-band top, which frees 4.55 eV. The atoms then move, by 1.3 amu^½ Å in mass-weighted distance, and give 0.62 eV to phonons, so the emission peaks at 3.93 eV. Of that relaxation, 0.30 eV is the correction for the cell's size, mostly for the ions' polarisation beyond it. The motion and its forces are only those within the cell. By the forces that set off that motion, the phonons' mean energy is 86 meV, and so the Huang–Rhys factor is 7.2. That makes the band 0.54 eV wide at half its height in the cold, and 0.56 eV at 300 K. The two states' parabolas cross 6.3 eV up, which is the classical barrier to capture without light. Any error in HSE06's gap passes into these energies.", "An electron traps itself beside it by 0.48 eV, and in the perfect crystal by 0.37 eV, so the defect hardly binds it, and the energy and levels at a charge of 0 aren't counted.", "These numbers aren't settled, and are only for information. With the Fermi level at the valence-band top, the formation energy came out at 1.79 eV at a charge of 0. A localised carrier's energy is from an orbital of the distorted cell without it, and moves with its band edge from r²SCAN to HSE06. Counted from the valence-band top, the runs put the level (+1/0) at 4.55 eV.", "O₂ is taken as no richer than at 1000 K and 1 bar, and all else is at 0 K. With the Fermi level less than 2.76 eV above the valence-band top its energy is below zero, so it would form until it had pushed the Fermi level back.", "In such a compound of Nb, HSE06's gap may be too wide as well as too narrow, and the levels' depths err with it. The edges' error also passes into the formation energies of charged states, and of those with a shallow or localised carrier.", "The chemical potentials rest on energies at 0 K in r²SCAN, by our DFT code, of the elements, the host and any competing phases, each relaxed within its symmetry and searched for lower magnetic states in small cells. Those phases were picked from lists of known and predicted crystals by earlier calculations and learned potentials' estimates, so one may have been missed. Unmeasured cells that seem to be only the host with a little of the guest weren't counted."], "on HSE06": ["Our DFT code then relaxed the perfect cell and three of the defect's structures in HSE06, on the same lattice. The perfect cell's atoms moved by up to 0.06 Å, which gained 0.96 eV, and the defect's structures were given the same moves beforehand. The valence-band top and the gap of 5.13 eV are HSE06's by our DFT code for the crystal's own cell, whose atoms were relaxed likewise, but on a k-mesh and with its symmetry kept. That widened the gap by 0.10 eV.", "The study in r²SCAN has these doubts. An electron traps itself beside it by 0.48 eV, and in the perfect crystal by 0.37 eV, so the defect hardly binds it, and the energy and levels at a charge of 0 aren't counted. The hybrid started only from its structures, so a level beside a charge of 0 isn't settled here either.", "At each structure's end our DFT code searched for a lower electronic state, with the net spin free. The atoms were held in that search, so it can miss a state that is lower only once they have moved. For the states that count it found none more than 0.03 eV lower.", "With r²SCAN, VASP also relaxed the states that are stable or nearly so in a larger supercell, of 190 atoms whose images lie 13.7 Å apart, and corrected them likewise. That changed their energies by 0.00 eV at +1 and −0.05 eV at 0. HSE06 wasn't run in that cell, and its energies at those charges are given the same changes. Any other charge takes the change of the nearest one that was repeated without a trapped carrier. Where its own electron is spread and not trapped, that state takes the change of the one without it.", "As the Fermi level rises through the gap, the defect's charge seems to go from +1 to 0. (+1/0) isn't settled, and came out 4.60 eV above the valence-band top and 0.53 eV below the conduction-band bottom. No negative state was found to be stable in the gap (but no starting structure put a second electron into the first one's distortion).", "Counting from the valence-band top, the study from r²SCAN's energies, in HSE06's gap of 5.03 eV on r²SCAN's structure, has (+1/0) at 4.55 eV. That study's energy at a charge of 0 isn't plain r²SCAN's, whose self-interaction tends to spread a carrier. The trapped electron's energy is taken from its orbital, as calculated in the same structure without that carrier. Not all of that study's levels are settled.", "At a charge of +1, it has 6 O at 2.16 to 2.41 Å, and one Li atom has moved 3.1 Å away from it. At a charge of 0, with one unpaired electron and 84% of the atoms' spin on seven Nb, it has 6 O at 2.16 to 2.41 Å, and one Li atom has moved 3.0 Å away from it.", "The defect's own relaxation in HSE06 gained 0.02 eV at +1 and 0.04 eV at 0. With self-interaction taken out, the study in r²SCAN traps an electron 0.48 eV from the conduction-band bottom, at a charge of 0. Methods can differ by half an eV or more on such a carrier, even on one structure.", "The following capture's numbers are only for information, and aren't settled, since its level isn't. At a charge of 0 the defect can capture a hole from the valence-band top, which frees 4.60 eV. The atoms then move, by 2.0 amu^½ Å in mass-weighted distance, and give 0.52 eV to phonons, so the emission peaks at 4.08 eV. Of that relaxation, 0.23 eV is the correction for the cell's size, mostly for the ions' polarisation beyond it. The motion and its forces are only those within the cell. By the forces that set off that motion, the phonons' mean energy is 48 meV, and so the Huang–Rhys factor is 11. That makes the band 0.37 eV wide at half its height in the cold, and 0.43 eV at 300 K. The two states' parabolas cross 8.1 eV up, which is the classical barrier to capture without light. Any error in HSE06's gap passes into these energies.", "In such a compound of Nb, HSE06's gap may be too wide as well as too narrow, and the levels' depths err with it."], "on DD-RSH-CAM": ["Our DFT code then relaxed the perfect cell and three of the defect's structures in DD-RSH-CAM, on the same lattice. The perfect cell's atoms moved by up to 0.08 Å, which gained 1.75 eV, and the defect's structures were given the same moves beforehand. The valence-band top and the gap of 6.19 eV are DD-RSH-CAM's by our DFT code for the crystal's own cell, whose atoms were relaxed likewise, but on a k-mesh and with its symmetry kept. That widened the gap by 0.16 eV. DD-RSH-CAM's share of exact exchange falls from 100% at short range to 20% at long range, which is the inverse of the crystal's electronic permittivity, and is half way between at 0.3 Å. Where a band edge is made of d levels whose shell isn't full, DD-RSH-CAM's gap can be far too wide: by 1 to 3 eV in the monoxides from MnO to NiO (Liu et al., 2020, J. Phys.: Condens. Matter 32, 015502). In our tests it is 0.7 eV too wide in TiO₂, whose shell is empty, and in LiCoO₂, whose cobalt has no moment, it is 6.5 eV where HSE06 gives 4.2.", "The study in r²SCAN has these doubts. An electron traps itself beside it by 0.48 eV, and in the perfect crystal by 0.37 eV, so the defect hardly binds it, and the energy and levels at a charge of 0 aren't counted. The hybrid started only from its structures, so a level beside a charge of 0 isn't settled here either.", "At each structure's end our DFT code searched for a lower electronic state, with the net spin free. The atoms were held in that search, so it can miss a state that is lower only once they have moved. For the states that count it found none more than 0.03 eV lower.", "With r²SCAN, VASP also relaxed the states that are stable or nearly so in a larger supercell, of 190 atoms whose images lie 13.7 Å apart, and corrected them likewise. That changed their energies by 0.00 eV at +1 and −0.05 eV at 0. DD-RSH-CAM wasn't run in that cell, and its energies at those charges are given the same changes. Any other charge takes the change of the nearest one that was repeated without a trapped carrier. Where its own electron is spread and not trapped, that state takes the change of the one without it.", "As the Fermi level rises through the gap, the defect's charge seems to go from +1 to 0. (+1/0) isn't settled, and came out 5.26 eV above the valence-band top and 0.94 eV below the conduction-band bottom. No negative state was found to be stable in the gap (but no starting structure put a second electron into the first one's distortion).", "Counting from the valence-band top, the study from r²SCAN's energies, in HSE06's gap of 5.0 eV, has (+1/0) at 4.55 eV. That puts (+1/0) 0.48 eV below HSE06's conduction-band bottom. That study's energy at a charge of 0 isn't plain r²SCAN's, whose self-interaction tends to spread a carrier. The trapped electron's energy is taken from its orbital, as calculated in the same structure without that carrier. Not all of that study's levels are settled.", "At a charge of +1, it has 6 O at 2.17 to 2.41 Å, and one Li atom has moved 3.1 Å away from it. At a charge of 0, with one unpaired electron and 63% of the atoms' spin on one Nb, it has 6 O at 2.16 to 2.44 Å, and one Li atom has moved 3.0 Å away from it.", "The defect's own relaxation in DD-RSH-CAM gained 0.05 eV at +1 and 0.18 eV at 0. With self-interaction taken out, the study in r²SCAN traps an electron 0.48 eV from the conduction-band bottom, at a charge of 0. Methods can differ by half an eV or more on such a carrier, even on one structure.", "The following capture's numbers are only for information, and aren't settled, since its level isn't. At a charge of 0 the defect can capture a hole from the valence-band top, which frees 5.26 eV. The atoms then move, by 2.1 amu^½ Å in mass-weighted distance, and give 0.90 eV to phonons, so the emission peaks at 4.36 eV. Of that relaxation, 0.28 eV is the correction for the cell's size, mostly for the ions' polarisation beyond it. The motion and its forces are only those within the cell. By the forces that set off that motion, the phonons' mean energy is 88 meV, and so the Huang–Rhys factor is 10. That makes the band 0.66 eV wide at half its height in the cold, and 0.68 eV at 300 K. The two states' parabolas cross 5.3 eV up, which is the classical barrier to capture without light. Any error in DD-RSH-CAM's gap passes into these energies."]}, "run_times": ["HSE06 single point, with a search for lower states, in our DFT code, 2 runs (80 to 81 atoms): 154 to 359 s each on 8 vCPUs (AMD EPYC, Intel Xeon).", "HSE06 relaxation, with a search for lower states, in our DFT code, 5 runs (80 to 81 atoms): 281 to 1,374 s each on 8 vCPUs (AMD EPYC, Intel Xeon).", "HSE06 band edges of the host in our DFT code (10 atoms): 14 s on 16 vCPUs (AMD EPYC).", "HSE06 relaxation of the host's own cell in our DFT code (10 atoms): 31 s on 8 vCPUs (AMD EPYC).", "HSE06 band edges of the host in our DFT code (10 atoms): 104 s on 8 vCPUs (Intel Xeon).", "DD-RSH-CAM single point, with a search for lower states, in our DFT code, 2 runs (80 to 81 atoms): 205 to 384 s each on 8 vCPUs (AMD EPYC, Intel Xeon).", "DD-RSH-CAM relaxation, with a search for lower states, in our DFT code, 5 runs (80 to 81 atoms): 386 to 4,597 s each on 8 vCPUs (AMD EPYC, Intel Xeon).", "DD-RSH-CAM band edges of the host in our DFT code (10 atoms): 30 s on 16 vCPUs (AMD EPYC).", "DD-RSH-CAM relaxation of the host's own cell in our DFT code (10 atoms): 57 s on 8 vCPUs (AMD EPYC).", "DD-RSH-CAM band edges of the host in our DFT code (10 atoms): 84 s on 8 vCPUs (Intel Xeon).", "HSE06 single point of a reference in our DFT code (1 atoms): 18 s on 8 vCPUs (AMD EPYC).", "r²SCAN single point, with a search for lower states, in our DFT code, 3 runs (80 to 81 atoms): 29 to 83 s each on 8 vCPUs (AMD EPYC, Intel Xeon).", "r²SCAN single point of a reference in our DFT code (1 atoms): 4 s on 8 vCPUs (AMD EPYC)."]}